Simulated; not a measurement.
{"material": "amorphous Al₆₁Sr₂₅Ti₁₄ oxide", "nominal_atomic_percent": {"Al": 24.95, "O": 59.1, "Sr": 10.22, "Ti": 5.73}, "how_its_cells_were_made": "The learned potential PET-MAD-S 1.6 cooled 6 melts of about 100 atoms (starting temperature 2900 to 3800 K) at 64 to 84 K/ps, with its pressure corrected to DFT's, to 45% of their starting temperature, and then to 300 K in a few ps. VASP, in r²SCAN+rVV10 without spin, then relaxed each glass's atoms and volume at 0 K. Springs kept the hot anions from pairing. So fast a quench leaves more disorder than a real glass has, and the composition may really crystallise or unmix.", "cell": "Number 4 of 6. One cell's values scatter about the glass's.", "atoms_in_the_cell": {"Al": 24, "O": 58, "Sr": 10, "Ti": 6}, "structure": {"method": "A learned potential's quench, last relaxed in r²SCAN+rVV10 by our DFT code.", "cubic_cell_side_angstrom": 10.861, "positions_angstrom": {"Al": [[4.47, 10.55, 9.67], [7.73, 4.22, 1.69], [10.07, 2.15, 1.89], [2.63, 5.54, 9.38], [6.35, 0.98, 5.04], [3.58, 8.44, 4.04], [1.65, 10.76, 10.39], [0.37, 1.22, 8.45], [6.18, 3.67, 4.38], [8.97, 2.48, 7.59], [9.63, 10.35, 0.04], [4.68, 3.7, 1.9], [2.14, 6.14, 6.34], [9.11, 3.62, 4.41], [3.08, 9.54, 1.45], [0.56, 5.98, 3.95], [3.22, 2.47, 10.06], [7.4, 9.44, 9.31], [2.17, 1.83, 2.0], [4.35, 6.77, 1.34], [8.85, 10.14, 6.78], [0.62, 8.92, 5.18], [9.86, 5.31, 6.47], [3.29, 0.27, 4.34]], "O": [[9.52, 6.07, 8.2], [10.02, 5.1, 4.41], [10.0, 0.46, 1.42], [5.33, 8.7, 4.47], [8.38, 5.75, 1.11], [0.34, 6.64, 2.31], [4.6, 1.42, 9.79], [6.18, 3.73, 1.08], [4.12, 5.32, 2.3], [0.01, 10.63, 9.64], [0.91, 7.19, 5.16], [3.31, 7.88, 2.29], [6.59, 2.59, 5.65], [3.38, 6.88, 4.96], [4.69, 0.41, 5.41], [8.6, 8.96, 8.08], [1.55, 8.99, 0.53], [0.72, 5.12, 6.64], [7.25, 7.88, 10.09], [9.78, 8.58, 0.41], [9.51, 0.78, 7.39], [9.26, 3.55, 6.19], [2.35, 0.34, 1.1], [4.46, 9.62, 0.31], [6.02, 7.25, 1.59], [7.65, 4.11, 3.47], [5.61, 5.21, 4.97], [8.84, 3.05, 1.02], [3.4, 3.97, 9.22], [2.73, 6.58, 7.96], [7.61, 2.93, 8.54], [8.41, 6.27, 6.05], [0.78, 2.79, 1.59], [1.73, 1.59, 9.72], [1.03, 5.64, 10.07], [3.76, 10.12, 3.01], [8.13, 8.5, 2.45], [6.52, 8.01, 6.77], [2.33, 1.57, 3.73], [1.9, 4.85, 3.82], [3.67, 6.38, 10.64], [9.81, 2.23, 3.65], [3.37, 2.85, 1.04], [9.86, 9.51, 5.52], [1.02, 8.94, 7.1], [6.57, 5.85, 8.29], [6.88, 0.78, 3.42], [2.81, 10.1, 9.12], [2.37, 9.69, 5.05], [1.55, 0.84, 7.1], [4.01, 9.12, 7.0], [3.24, 4.52, 6.04], [7.98, 10.6, 10.46], [4.71, 3.2, 3.57], [10.47, 2.79, 8.49], [5.84, 9.96, 8.74], [0.38, 9.21, 3.29], [7.24, 10.58, 6.01]], "Sr": [[0.25, 7.77, 9.07], [9.09, 10.63, 3.58], [9.79, 4.47, 9.97], [6.94, 1.92, 10.47], [5.48, 3.86, 7.55], [6.04, 9.85, 2.19], [1.27, 2.97, 5.58], [7.11, 6.98, 4.27], [1.81, 4.97, 1.35], [4.86, 7.55, 8.81]], "Ti": [[7.77, 7.46, 0.98], [5.6, 9.4, 6.18], [3.77, 5.12, 4.43], [7.86, 6.88, 7.7], [0.25, 8.34, 1.75], [2.38, 10.03, 7.19]]}}, "density": {"method": "The volume that VASP's r²SCAN+rVV10 gave after the learned potential's quench.", "known_error": "It was 4% from the measured density (root mean square) in 45 oxide glasses and dense films.", "g_per_cm3": 3.55}, "thermal_conductivity": {"method": "Calculated by the harmonic theory of Allen and Feldman, in r²SCAN+rVV10 without spin, by our plane-wave PAW DFT code. That relaxed the cell's atoms again at its volume, to 0.003 eV/Å, and found its force constants by perturbation theory, at 500 eV and Γ. They were interpolated to 4×4×4 wavevectors, with the long-ranged forces of the Born charges. A mode's diffusivity sums its couplings to the others by the heat flux, and we gave that sum's delta function a Gaussian's standard deviation of 1.3 meV, which is four spacings of the lower half of the modes. The modes have Bose–Einstein statistics, and the structure is frozen at every temperature. Anharmonicity, the long free paths of sound waves, any electrons' heat and a film's interfaces are left out.", "known_error": "It usually reads low, and it failed its check on films. For about 55 bulk oxide glasses at room temperature, it gave a median 0.8 of the measured value, and 0.65 to 1.1 for eight in ten. About a quarter of those were measured as diffusivities, which we multiplied by our own heat capacities. For 19 oxide and nitride films the median was 0.8 too, but that range was 0.5 to 1.6, and it predicted the changes between one laboratory's films no better than assuming none. In–Zn and In–Ga–Zn oxides read 0.45 to 0.75, and no oxide of Hf or Zr could be checked. Other temperatures are nearly unchecked, and the cold values can be much lower still, as Si₃N₄'s was at 100 K.", "at_300_k_w_per_m_k": 0.925, "along_x_y_and_z_at_300_k_w_per_m_k": [0.984, 0.918, 0.873], "by_temperature_w_per_m_k": {"100 K": 0.429, "150 K": 0.617, "200 K": 0.753, "250 K": 0.852, "300 K": 0.925, "400 K": 1.02, "500 K": 1.07, "600 K": 1.11}}, "dielectric_response": {"method": "Perturbation theory in r²SCAN+rVV10 by our DFT code, on a shifted 2×2×2 mesh, with the ions' part from the harmonic modes at Γ. One soft mode can dominate that part in a cell.", "known_error": "These weren't themselves checked against measurements. In 356 oxide cells both constants were a median 2% above those of a method in VASP, whose static constant erred by about 25% against measured oxides. That one was 1.6 to 1.8 times too high for five of nine films with much La or Zr, and only 0.4 to 0.6 of the four highest measured constants, those of Nb₂O₅, SrTa₂O₆, LaLuO₃ and a bismuth borate.", "electronic_dielectric_constant": 3.08, "static_dielectric_constant": 10.2, "mean_born_charges_e": {"Al": 2.69, "O": -1.95, "Sr": 2.46, "Ti": 4.02}}, "run_times": ["r²SCAN+rVV10 relaxation, perturbation theory with a field and Allen–Feldman sums in our DFT code (98 atoms): 437 s on 16 vCPUs (AMD EPYC)."]}